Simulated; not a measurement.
{"formula": "RbDyGeBr6", "space_group": "P312", "property": "effective masses", "method": {"name": "r²SCAN+rVV10 without spin–orbit coupling or phonons, as the bare bands' conductivity masses, averaged over each edge's carriers at 300 K", "program": "Our DFT code and BoltzTraP2 26.3.1"}, "notes": ["A carrier's mass is the harmonic mean over directions.", "The distance to the next band is the least at one k-point, among the states within 0.1 eV of the edge.", "Real 4f levels, which are left out, can lie within the gap, and then take the place of a band edge.", "Coordinates of k are in the reciprocal axes of the conventional cell.", "The remaining notes are on the crystal's structure and ground state.", "Dy is calculated as trivalent, with its 4f electrons held in the core, so their moment and levels are left out. Its PAW file is pslibrary's, regenerated with an added f projector that was set by agreement with VASP.", "The gap in r²SCAN+rVV10 is usually too narrow, but the 4f levels that are left out, above all Pr's and Tb's, can really lie inside a wide gap, and make the real one narrower still."], "caution": "Some of these results are doubtful; see the notes after them.", "values": {"electron_mass_mₑ": 1.4, "electron_masses_by_direction_mₑ": {"in the ab plane": 1.4, "along c": 1.5}, "electron_density_of_states_mass_mₑ": 2.0, "effective_density_of_conduction_states_at_300_K_per_cm3": 7.1e+19, "conduction_bottom_at": "near k = (0.67, −0.33, 0.25)", "distance_to_the_next_conduction_band_eV": 0.3, "hole_mass_mₑ": 7.9, "hole_masses_by_direction_mₑ": {"in the ab plane": 7.3, "along c": 9.5}, "hole_density_of_states_mass_mₑ": 8.0, "effective_density_of_valence_states_at_300_K_per_cm3": 5.7e+20, "valence_top_at": "near k = (0.67, −0.33, 0.25)", "distance_to_the_next_valence_band_eV": 0.9}, "structure": {"cell": {"a": 7.253, "c": 7.167}, "sites": [["Rb", "1a", 0, 0, 0], ["Dy", "1d", "1/3", "2/3", 0.5], ["Ge", "1f", "2/3", "1/3", 0.5], ["Br", "6l", 0.0009, 0.3764, 0.2744]], "relaxed_in": "r²SCAN+rVV10", "starting_structure": "a calculated one from the Alexandria database"}, "ground_state": {"method": "r²SCAN+rVV10", "program": "our DFT code", "energy_above_hull_meV_per_atom": 27, "magnetic_order_without_4f_moments": "none"}, "notes_on_the_results": {"on_the_method": {"known_error": "We have no test on bands as narrow as its holes', whose masses depend strongly on the functional, and whose real carriers often hop as small polarons."}}, "run_times": {"this_property": ["Our DFT code, r²SCAN+rVV10 single point with band energies, 2 runs (9 atoms, 4×4×4 k-mesh): 10 s (bands at 2 k-points) and 23 s (bands at 33 k-points) on 4 vCPUs (Intel Xeon).", "Our DFT code, r²SCAN+rVV10 single point with band energies, 4 runs (9 atoms, 4×4×4 k-mesh): from 16 s (bands at 73 k-points) to 32 s (bands at 320 k-points) on 16 vCPUs (Intel Xeon), summing to 96 s.", "BoltzTraP2, band interpolation and Boltzmann transport (9 atoms, 4 bands, 253 irreducible k-points): 4 s on 4 vCPUs (AMD EPYC).", "Together these used 28 vCPU-minutes."]}}